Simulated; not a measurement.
{"material": "amorphous Zr₀.₈Al₀.₂O₁.₁₆N₀.₅ on GaN", "family": "amorphous insulators on GaN and silicon carbide", "design": {"channel": "GaN", "host": "Zr", "guest": "Al", "share": 0.2, "nitrogen": 0.3}, "what": "one periodic stack of amorphous Zr₀.₈Al₀.₂O₁.₁₆N₀.₅ and GaN(0001), with two interfaces", "formula": "Al8Ga120Zr32H18N142O52", "method": "Quenched from the melt with the learned potential PET-MAD, and partly relaxed in r²SCAN with the channel's inner planes held. The barriers use this stack's line-up, HSE06 edges for the channel, and dielectric-dependent PBE0 edges for the vibrating glass. The channel is two mirrored halves, whose backs are capped with hydrogen and face each other across a gap.", "check_against_measurements": {"summary": "Barriers for holes were compared with 18 photoemission values from three groups, mostly of simple oxides on GaN. A change of insulator within one group's values was 0.63 eV off, against 1.03 eV for predicting no change, but among the metal oxides alone it was hardly better than predicting no change. Barriers for electrons failed the same check (1.6 eV off, no better than no change), and oxynitrides, the interface's own dipole and the other properties are unchecked.", "properties": {"barrier for holes": {"bar": "missed, with an error in a change of 0.63 eV, where 0.5 was allowed and predicting no change gives 1.03", "least_change_taken_as_resolved": "0.65 eV"}}, "failed": {"barrier for electrons": "an error in a change of 1.63 eV, against a bar of 0.50 and 1.60 for predicting no change"}}, "known_limit": "Against 12 measured cases on GaN and SiC, ten of this method's conduction edges were within about 0.8 eV, as often high as low. MgO's was about 3 eV too low, and that of an oxide of Al and Ti 1.5 eV too high. So a change in the barrier for electrons between insulators was no better than predicting none.", "caveats": ["By our own rule, a cell is partly crystallised if its cations' strongest Bragg peak is over half a perfect crystal's. Glassy ones have 0.15 to 0.4 of it, and some lie between.", "The hybrid's gaps of these glasses can miss those of real films by about 2 eV either way. Silica's is 9.9 eV against a measured 8.9 (Afanas'ev and Stesmans, 2000), and MgO's barriers on GaN are 2.3 eV for holes and 0.1 for electrons, against a measured 1.2 and 2.8 (Supardan and colleagues, 2019)."], "against_photoemission": "This very pair wasn't compared. In the check's ZrO₂ on GaN, the insulator's conduction edge over the channel's valence edge is 0.32 eV below one group's measured value, and the barrier for holes is 0.75 eV above one group's measured value. Nitrogen moves the valence edge, and this design may miss by another amount.", "quench_ps": 13.8, "partly_crystallised": false, "strongest_bragg_peak_of_the_cations": 0.366, "barriers_ev": {"electrons": 1.073, "holes": -0.202}, "r2scan_gap_at_one_k_point_ev": 1.554, "largest_force_left_ev_angstrom": 0.095, "structure_from_learned_potential": {"lattice_angstrom": [[9.567, 5.524, 0.0], [-9.567, 5.524, 0.0], [0.0, 0.0, 44.332]], "sites_fractional": [["Ga", 0.9961, 0.5, 0.633], ["Ga", 0.1625, 0.8313, 0.636], ["Ga", 0.9933, 0.994, 0.6335], ["Ga", 0.1647, 0.3302, 0.6313], ["Ga", 0.3327, 0.6666, 0.6307], ["Ga", 0.3347, 0.166, 0.6315], ["Ga", 0.4983, 0.5005, 0.6295], ["Ga", 0.6618, 0.8321, 0.6328], ["Ga", 0.5005, 0.0008, 0.6346], ["Ga", 0.6641, 0.3311, 0.6307], ["Ga", 0.8312, 0.6633, 0.6357], ["Ga", 0.832, 0.1658, 0.6325], ["N", 0.1636, 0.6664, 0.6194], ["N", 0.3288, 0.9961, 0.6197], ["N", 0.1628, 0.1606, 0.6191], ["N", 0.3295, 0.4974, 0.6173], ["N", 0.4973, 0.8347, 0.6175], ["N", 0.4975, 0.3323, 0.617], ["N", 0.6685, 0.6665, 0.6185], ["N", 0.8314, 0.9981, 0.6183], ["N", 0.6669, 0.1666, 0.618], ["N", 0.8317, 0.5, 0.6185], ["N", 0.9969, 0.8299, 0.62], ["N", 0.9994, 0.3348, 0.6185], ["Ga", 0.166, 0.6671, 0.5747], ["Ga", 0.3327, 0.9985, 0.5751], ["Ga", 0.1658, 0.1652, 0.5744], ["Ga", 0.3326, 0.4997, 0.5734], ["Ga", 0.5002, 0.8344, 0.5741], ["Ga", 0.4997, 0.333, 0.5733], ["Ga", 0.6684, 0.6675, 0.5744], ["Ga", 0.8333, 0.9997, 0.5743], ["Ga", 0.6665, 0.166, 0.5742], ["Ga", 0.8335, 0.5008, 0.5744], ["Ga", 0.9998, 0.8326, 0.5753], ["Ga", 0.9996, 0.3337, 0.5743], ["N", 0.0, 0.5, 0.5599], ["N", 0.1667, 0.8333, 0.5599], ["N", 0.0, 0.0, 0.5599], ["N", 0.1667, 0.3333, 0.5599], ["N", 0.3333, 0.6667, 0.5599], ["N", 0.3333, 0.1667, 0.5599], ["N", 0.5, 0.5, 0.5599], ["N", 0.6667, 0.8333, 0.5599], ["N", 0.5, 0.0, 0.5599], ["N", 0.6667, 0.3333, 0.5599], ["N", 0.8333, 0.6667, 0.5599], ["N", 0.8333, 0.1667, 0.5599], ["Ga", 0.0, 0.5, 0.5157], ["Ga", 0.1667, 0.8333, 0.5157], ["Ga", 0.0, 0.0, 0.5157], ["Ga", 0.1667, 0.3333, 0.5157], ["Ga", 0.3333, 0.6667, 0.5157], ["Ga", 0.3333, 0.1667, 0.5157], ["Ga", 0.5, 0.5, 0.5157], ["Ga", 0.6667, 0.8333, 0.5157], ["Ga", 0.5, 0.0, 0.5157], ["Ga", 0.6667, 0.3333, 0.5157], ["Ga", 0.8333, 0.6667, 0.5157], ["Ga", 0.8333, 0.1667, 0.5157], ["N", 0.1667, 0.6667, 0.5013], ["N", 0.3333, 1.0, 0.5013], ["N", 0.1667, 0.1667, 0.5013], ["N", 0.3333, 0.5, 0.5013], ["N", 0.5, 0.8333, 0.5013], ["N", 0.5, 0.3333, 0.5013], ["N", 0.6667, 0.6667, 0.5013], ["N", 0.8333, 1.0, 0.5013], ["N", 0.6667, 0.1667, 0.5013], ["N", 0.8333, 0.5, 0.5013], ["N", 0.0, 0.8333, 0.5013], ["N", 1.0, 0.3333, 0.5013], ["Ga", 0.1667, 0.6667, 0.4571], ["Ga", 0.3333, 1.0, 0.4571], ["Ga", 0.1667, 0.1667, 0.4571], ["Ga", 0.3333, 0.5, 0.4571], ["Ga", 0.5, 0.8333, 0.4571], ["Ga", 0.5, 0.3333, 0.4571], ["Ga", 0.6667, 0.6667, 0.4571], ["Ga", 0.8333, 1.0, 0.4571], ["Ga", 0.6667, 0.1667, 0.4571], ["Ga", 0.8333, 0.5, 0.4571], ["Ga", 0.0, 0.8333, 0.4571], ["Ga", 1.0, 0.3333, 0.4571], ["N", 0.0, 0.5, 0.4427], ["N", 0.1667, 0.8333, 0.4427], ["N", 0.0, 0.0, 0.4427], ["N", 0.1667, 0.3333, 0.4427], ["N", 0.3333, 0.6667, 0.4427], ["N", 0.3333, 0.1667, 0.4427], ["N", 0.5, 0.5, 0.4427], ["N", 0.6667, 0.8333, 0.4427], ["N", 0.5, 0.0, 0.4427], ["N", 0.6667, 0.3333, 0.4427], ["N", 0.8333, 0.6667, 0.4427], ["N", 0.8333, 0.1667, 0.4427], ["Ga", 0.0, 0.5, 0.3986], ["Ga", 0.1667, 0.8333, 0.3986], ["Ga", 0.0, 0.0, 0.3986], ["Ga", 0.1667, 0.3333, 0.3986], ["Ga", 0.3333, 0.6667, 0.3986], ["Ga", 0.3333, 0.1667, 0.3986], ["Ga", 0.5, 0.5, 0.3986], ["Ga", 0.6667, 0.8333, 0.3986], ["Ga", 0.5, 0.0, 0.3986], ["Ga", 0.6667, 0.3333, 0.3986], ["Ga", 0.8333, 0.6667, 0.3986], ["Ga", 0.8333, 0.1667, 0.3986], ["N", 0.1667, 0.6667, 0.3841], ["N", 0.3333, 1.0, 0.3841], ["N", 0.1667, 0.1667, 0.3841], ["N", 0.3333, 0.5, 0.3841], ["N", 0.5, 0.8333, 0.3841], ["N", 0.5, 0.3333, 0.3841], ["N", 0.6667, 0.6667, 0.3841], ["N", 0.8333, 1.0, 0.3841], ["N", 0.6667, 0.1667, 0.3841], ["N", 0.8333, 0.5, 0.3841], ["N", 0.0, 0.8333, 0.3841], ["N", 1.0, 0.3333, 0.3841], ["H", 0.3333, 1.0, 0.3611], ["H", 0.1667, 0.1667, 0.3611], ["H", 0.3333, 0.5, 0.3611], ["H", 0.5, 0.8333, 0.3611], ["H", 0.6667, 0.6667, 0.3611], ["H", 0.6667, 0.1667, 0.3611], ["H", 0.8333, 0.5, 0.3611], ["H", 0.0, 0.8333, 0.3611], ["H", 1.0, 0.3333, 0.3611], ["Ga", 0.0014, 0.501, 0.9982], ["Ga", 0.1662, 0.8319, 0.0019], ["Ga", 0.0007, 0.9983, 0.001], ["Ga", 0.1677, 0.3364, 0.0008], ["Ga", 0.3338, 0.6702, 0.9994], ["Ga", 0.3333, 0.167, 0.0081], ["Ga", 0.498, 0.5011, 0.001], ["Ga", 0.6641, 0.8303, 0.9994], ["Ga", 0.5041, 0.003, 0.9987], ["Ga", 0.6714, 0.33, 0.9968], ["Ga", 0.8334, 0.6641, 0.0014], ["Ga", 0.8366, 0.1674, 0.001], ["N", 0.1671, 0.6659, 0.0148], ["N", 0.335, 0.0, 0.0146], ["N", 0.1672, 0.168, 0.0158], ["N", 0.3339, 0.5032, 0.0144], ["N", 0.5003, 0.8354, 0.0145], ["N", 0.5034, 0.3343, 0.0134], ["N", 0.6666, 0.666, 0.0145], ["N", 0.8321, 0.9972, 0.0142], ["N", 0.6689, 0.167, 0.0144], ["N", 0.8318, 0.4965, 0.0144], ["N", 0.9997, 0.8318, 0.015], ["N", 0.0006, 0.335, 0.0147], ["Ga", 0.1665, 0.6653, 0.0585], ["Ga", 0.334, 0.9983, 0.0595], ["Ga", 0.1652, 0.1671, 0.0599], ["Ga", 0.3333, 0.501, 0.0586], ["Ga", 0.5001, 0.8335, 0.0583], ["Ga", 0.5032, 0.3355, 0.059], ["Ga", 0.6672, 0.6675, 0.0586], ["Ga", 0.8324, 0.9994, 0.0584], ["Ga", 0.667, 0.1671, 0.0583], ["Ga", 0.8335, 0.4989, 0.0581], ["Ga", 0.9997, 0.8329, 0.059], ["Ga", 0.9997, 0.3341, 0.0585], ["N", 0.0, 0.5, 0.073], ["N", 0.1667, 0.8333, 0.073], ["N", 0.0, 0.0, 0.073], ["N", 0.1667, 0.3333, 0.073], ["N", 0.3333, 0.6667, 0.073], ["N", 0.3333, 0.1667, 0.073], ["N", 0.5, 0.5, 0.073], ["N", 0.6667, 0.8333, 0.073], ["N", 0.5, 0.0, 0.073], ["N", 0.6667, 0.3333, 0.073], ["N", 0.8333, 0.6667, 0.073], ["N", 0.8333, 0.1667, 0.073], ["Ga", 0.0, 0.5, 0.1172], ["Ga", 0.1667, 0.8333, 0.1172], ["Ga", 0.0, 0.0, 0.1172], ["Ga", 0.1667, 0.3333, 0.1172], ["Ga", 0.3333, 0.6667, 0.1172], ["Ga", 0.3333, 0.1667, 0.1172], ["Ga", 0.5, 0.5, 0.1172], ["Ga", 0.6667, 0.8333, 0.1172], ["Ga", 0.5, 0.0, 0.1172], ["Ga", 0.6667, 0.3333, 0.1172], ["Ga", 0.8333, 0.6667, 0.1172], ["Ga", 0.8333, 0.1667, 0.1172], ["N", 0.1667, 0.6667, 0.1316], ["N", 0.3333, 1.0, 0.1316], ["N", 0.1667, 0.1667, 0.1316], ["N", 0.3333, 0.5, 0.1316], ["N", 0.5, 0.8333, 0.1316], ["N", 0.5, 0.3333, 0.1316], ["N", 0.6667, 0.6667, 0.1316], ["N", 0.8333, 1.0, 0.1316], ["N", 0.6667, 0.1667, 0.1316], ["N", 0.8333, 0.5, 0.1316], ["N", 0.0, 0.8333, 0.1316], ["N", 1.0, 0.3333, 0.1316], ["Ga", 0.1667, 0.6667, 0.1758], ["Ga", 0.3333, 1.0, 0.1758], ["Ga", 0.1667, 0.1667, 0.1758], ["Ga", 0.3333, 0.5, 0.1758], ["Ga", 0.5, 0.8333, 0.1758], ["Ga", 0.5, 0.3333, 0.1758], ["Ga", 0.6667, 0.6667, 0.1758], ["Ga", 0.8333, 1.0, 0.1758], ["Ga", 0.6667, 0.1667, 0.1758], ["Ga", 0.8333, 0.5, 0.1758], ["Ga", 0.0, 0.8333, 0.1758], ["Ga", 1.0, 0.3333, 0.1758], ["N", 0.0, 0.5, 0.1902], ["N", 0.1667, 0.8333, 0.1902], ["N", 0.0, 0.0, 0.1902], ["N", 0.1667, 0.3333, 0.1902], ["N", 0.3333, 0.6667, 0.1902], ["N", 0.3333, 0.1667, 0.1902], ["N", 0.5, 0.5, 0.1902], ["N", 0.6667, 0.8333, 0.1902], ["N", 0.5, 0.0, 0.1902], ["N", 0.6667, 0.3333, 0.1902], ["N", 0.8333, 0.6667, 0.1902], ["N", 0.8333, 0.1667, 0.1902], ["Ga", 0.0, 0.5, 0.2343], ["Ga", 0.1667, 0.8333, 0.2343], ["Ga", 0.0, 0.0, 0.2343], ["Ga", 0.1667, 0.3333, 0.2343], ["Ga", 0.3333, 0.6667, 0.2343], ["Ga", 0.3333, 0.1667, 0.2343], ["Ga", 0.5, 0.5, 0.2343], ["Ga", 0.6667, 0.8333, 0.2343], ["Ga", 0.5, 0.0, 0.2343], ["Ga", 0.6667, 0.3333, 0.2343], ["Ga", 0.8333, 0.6667, 0.2343], ["Ga", 0.8333, 0.1667, 0.2343], ["N", 0.1667, 0.6667, 0.2488], ["N", 0.3333, 1.0, 0.2488], ["N", 0.1667, 0.1667, 0.2488], ["N", 0.3333, 0.5, 0.2488], ["N", 0.5, 0.8333, 0.2488], ["N", 0.5, 0.3333, 0.2488], ["N", 0.6667, 0.6667, 0.2488], ["N", 0.8333, 1.0, 0.2488], ["N", 0.6667, 0.1667, 0.2488], ["N", 0.8333, 0.5, 0.2488], ["N", 0.0, 0.8333, 0.2488], ["N", 1.0, 0.3333, 0.2488], ["H", 0.3333, 1.0, 0.2718], ["H", 0.1667, 0.1667, 0.2718], ["H", 0.3333, 0.5, 0.2718], ["H", 0.5, 0.8333, 0.2718], ["H", 0.6667, 0.6667, 0.2718], ["H", 0.6667, 0.1667, 0.2718], ["H", 0.8333, 0.5, 0.2718], ["H", 0.0, 0.8333, 0.2718], ["H", 1.0, 0.3333, 0.2718], ["N", 0.1776, 0.5104, 0.7234], ["O", 0.0215, 0.0199, 0.9607], ["Zr", 0.1791, 0.1627, 0.6983], ["O", 0.8107, 0.7005, 0.7959], ["Zr", 0.1838, 0.0167, 0.8947], ["O", 0.4664, 0.1346, 0.7309], ["O", 0.4935, 0.7481, 0.8415], ["Al", 0.8366, 0.0509, 0.8068], ["O", 0.1079, 0.0008, 0.7295], ["O", 0.49, 0.6381, 0.7273], ["Zr", 0.6594, 0.5014, 0.9362], ["O", 0.4072, 0.8455, 0.7206], ["N", 0.3227, 0.543, 0.8956], ["O", 0.5096, 0.035, 0.6737], ["Zr", 0.1718, 0.3704, 0.8728], ["O", 0.3951, 0.816, 0.7791], ["O", 0.1663, 0.3134, 0.7816], ["O", 0.9741, 0.1753, 0.7273], ["O", 0.1617, 0.3258, 0.9602], ["Al", 0.8285, 0.1832, 0.7465], ["Zr", 0.449, 0.4044, 0.8139], ["O", 0.5933, 0.5497, 0.8432], ["N", 0.6932, 0.157, 0.904], ["N", 0.1361, 0.5322, 0.8503], ["Zr", 0.5537, 0.8326, 0.7505], ["O", 0.8807, 0.7139, 0.8581], ["Zr", 0.1508, 0.1176, 0.7686], ["O", 0.6441, 0.8212, 0.9575], ["O", 0.4891, 0.5035, 0.6722], ["Zr", 0.7954, 0.4654, 0.7044], ["O", 0.8336, 0.9996, 0.9075], ["Zr", 0.6794, 0.6157, 0.7503], ["N", 0.515, 0.0929, 0.7973], ["N", 0.8144, 0.9202, 0.8465], ["Zr", 0.0537, 0.3875, 0.8048], ["N", 0.9923, 0.5112, 0.9561], ["Zr", 0.0327, 0.1696, 0.9359], ["O", 0.9964, 0.8608, 0.9099], ["O", 0.3408, 0.6561, 0.6726], ["Zr", 0.3439, 0.0672, 0.8213], ["O", 0.986, 0.9821, 0.6775], ["O", 0.9768, 0.5116, 0.7864], ["N", 0.9829, 0.0288, 0.7947], ["Zr", 0.3242, 0.6987, 0.869], ["O", 0.5572, 0.3349, 0.9035], ["Al", 0.857, 0.5634, 0.8013], ["O", 0.821, 0.4541, 0.8381], ["Zr", 0.0195, 0.3492, 0.699], ["N", 0.6475, 0.6364, 0.9046], ["Zr", 0.0095, 0.618, 0.863], ["Zr", 0.335, 0.853, 0.933], ["Zr", 0.1712, 0.7124, 0.7811], ["O", 0.5242, 0.2813, 0.8395], ["O", 0.1296, 0.7464, 0.7402], ["O", 0.5015, 0.5094, 0.9586], ["Zr", 0.0042, 0.6784, 0.9331], ["O", 0.15, 0.305, 0.6735], ["N", 0.1696, 0.0101, 0.8511], ["Al", 0.5488, 0.1805, 0.9238], ["O", 0.3514, 0.2073, 0.6738], ["O", 0.1724, 0.828, 0.9598], ["Zr", 0.7974, 0.9778, 0.6977], ["O", 0.9826, 0.29, 0.902], ["O", 0.6874, 0.425, 0.7869], ["N", 0.6449, 0.8205, 0.6748], ["N", 0.1726, 0.7421, 0.8972], ["N", 0.5945, 0.4264, 0.7251], ["Zr", 0.9621, 0.8046, 0.7119], ["Zr", 0.654, 0.7332, 0.8177], ["O", 0.6973, 0.0966, 0.8374], ["Zr", 0.5182, 0.924, 0.8158], ["O", 0.6471, 0.3561, 0.6717], ["O", 0.8535, 0.1645, 0.6736], ["N", 0.5113, 0.572, 0.7842], ["O", 0.1848, 0.958, 0.7912], ["O", 0.4877, 0.8295, 0.9076], ["Al", 0.4945, 0.6577, 0.6867], ["O", 0.8464, 0.3311, 0.7252], ["Al", 0.5031, 0.3634, 0.6881], ["O", 0.8636, 0.6177, 0.7364], ["Al", 0.4557, 0.27, 0.7465], ["N", 0.7891, 0.8129, 0.729], ["O", 0.9813, 0.491, 0.6761], ["Zr", 0.0003, 0.8889, 0.8221], ["N", 0.2974, 0.2894, 0.7326], ["Zr", 0.8569, 0.3516, 0.9282], ["O", 0.8448, 0.1638, 0.9579], ["O", 0.3465, 0.8901, 0.8404], ["Al", 0.5172, 0.031, 0.7118], ["Zr", 0.2239, 0.7064, 0.7035], ["O", 0.8472, 0.652, 0.6779], ["O", 0.3472, 0.6924, 0.9575], ["Zr", 0.6697, 0.4532, 0.868], ["Zr", 0.8168, 0.8144, 0.8871], ["O", 0.0402, 0.7132, 0.818], ["O", 0.2891, 0.3603, 0.84], ["N", 0.8509, 0.2161, 0.7876], ["N", 0.6701, 0.3227, 0.9537], ["Zr", 0.8256, 0.1221, 0.8723], ["O", 0.3691, 0.0515, 0.9131], ["N", 0.6752, 0.026, 0.73], ["O", 0.162, 0.1894, 0.9004], ["N", 0.5112, 0.0153, 0.956], ["Zr", 0.6918, 0.2581, 0.8069], ["Zr", 0.4723, 0.6431, 0.9275], ["O", 0.2249, 0.5609, 0.7861], ["O", 0.1453, 0.8086, 0.6784], ["O", 0.3713, 0.2293, 0.7854], ["O", 0.8313, 0.6545, 0.9591], ["Zr", 0.2992, 0.4749, 0.7519], ["Zr", 0.6685, 0.9966, 0.9349], ["N", 0.8587, 0.5173, 0.9015], ["O", 0.9871, 0.2425, 0.8428], ["N", 0.6694, 0.8958, 0.791]]}, "structure_after_r2scan": {"lattice_angstrom": [[9.567, 5.524, 0.0], [-9.567, 5.524, 0.0], [0.0, 0.0, 44.332]], "sites_fractional": [["Ga", 0.996, 0.5005, 0.6326], ["Ga", 0.1641, 0.8311, 0.6365], ["Ga", 0.9942, 0.9949, 0.6333], ["Ga", 0.1656, 0.3315, 0.6311], ["Ga", 0.3325, 0.6676, 0.6315], ["Ga", 0.3352, 0.1673, 0.6318], ["Ga", 0.4989, 0.5013, 0.63], ["Ga", 0.6617, 0.8328, 0.6327], ["Ga", 0.5018, 0.0026, 0.6347], ["Ga", 0.664, 0.3325, 0.6312], ["Ga", 0.8316, 0.6646, 0.6352], ["Ga", 0.8331, 0.168, 0.6316], ["N", 0.164, 0.6668, 0.6193], ["N", 0.3299, 0.9974, 0.6199], ["N", 0.1635, 0.1618, 0.6188], ["N", 0.3307, 0.499, 0.6174], ["N", 0.4969, 0.8355, 0.6176], ["N", 0.4979, 0.3335, 0.617], ["N", 0.6685, 0.6672, 0.6183], ["N", 0.8319, 0.999, 0.6181], ["N", 0.6675, 0.1688, 0.6178], ["N", 0.8314, 0.5007, 0.6182], ["N", 0.9988, 0.8309, 0.6199], ["N", 0.0008, 0.3363, 0.618], ["Ga", 0.1663, 0.6673, 0.5749], ["Ga", 0.3327, 0.9986, 0.5754], ["Ga", 0.166, 0.1653, 0.5744], ["Ga", 0.3329, 0.5001, 0.5737], ["Ga", 0.5, 0.8344, 0.5743], ["Ga", 0.4998, 0.3332, 0.5735], ["Ga", 0.6682, 0.6675, 0.5745], ["Ga", 0.8332, 0.9996, 0.5744], ["Ga", 0.6664, 0.1665, 0.5743], ["Ga", 0.8332, 0.5007, 0.5745], ["Ga", 0.0001, 0.8326, 0.5754], ["Ga", 0.9999, 0.3341, 0.5742], ["N", 0.0, 0.5, 0.5599], ["N", 0.1667, 0.8333, 0.5599], ["N", 0.0, 0.0, 0.5599], ["N", 0.1667, 0.3333, 0.5599], ["N", 0.3333, 0.6667, 0.5599], ["N", 0.3333, 0.1667, 0.5599], ["N", 0.5, 0.5, 0.5599], ["N", 0.6667, 0.8333, 0.5599], ["N", 0.5, 0.0, 0.5599], ["N", 0.6667, 0.3333, 0.5599], ["N", 0.8333, 0.6667, 0.5599], ["N", 0.8333, 0.1667, 0.5599], ["Ga", 0.0, 0.5, 0.5157], ["Ga", 0.1667, 0.8333, 0.5157], ["Ga", 0.0, 0.0, 0.5157], ["Ga", 0.1667, 0.3333, 0.5157], ["Ga", 0.3333, 0.6667, 0.5157], ["Ga", 0.3333, 0.1667, 0.5157], ["Ga", 0.5, 0.5, 0.5157], ["Ga", 0.6667, 0.8333, 0.5157], ["Ga", 0.5, 0.0, 0.5157], ["Ga", 0.6667, 0.3333, 0.5157], ["Ga", 0.8333, 0.6667, 0.5157], ["Ga", 0.8333, 0.1667, 0.5157], ["N", 0.1667, 0.6667, 0.5013], ["N", 0.3333, 1.0, 0.5013], ["N", 0.1667, 0.1667, 0.5013], ["N", 0.3333, 0.5, 0.5013], ["N", 0.5, 0.8333, 0.5013], ["N", 0.5, 0.3333, 0.5013], ["N", 0.6667, 0.6667, 0.5013], ["N", 0.8333, 1.0, 0.5013], ["N", 0.6667, 0.1667, 0.5013], ["N", 0.8333, 0.5, 0.5013], ["N", 0.0, 0.8333, 0.5013], ["N", 1.0, 0.3333, 0.5013], ["Ga", 0.1667, 0.6667, 0.4571], ["Ga", 0.3333, 1.0, 0.4571], ["Ga", 0.1667, 0.1667, 0.4571], ["Ga", 0.3333, 0.5, 0.4571], ["Ga", 0.5, 0.8333, 0.4571], ["Ga", 0.5, 0.3333, 0.4571], ["Ga", 0.6667, 0.6667, 0.4571], ["Ga", 0.8333, 1.0, 0.4571], ["Ga", 0.6667, 0.1667, 0.4571], ["Ga", 0.8333, 0.5, 0.4571], ["Ga", 0.0, 0.8333, 0.4571], ["Ga", 1.0, 0.3333, 0.4571], ["N", 0.0, 0.5, 0.4427], ["N", 0.1667, 0.8333, 0.4427], ["N", 0.0, 0.0, 0.4427], ["N", 0.1667, 0.3333, 0.4427], ["N", 0.3333, 0.6667, 0.4427], ["N", 0.3333, 0.1667, 0.4427], ["N", 0.5, 0.5, 0.4427], ["N", 0.6667, 0.8333, 0.4427], ["N", 0.5, 0.0, 0.4427], ["N", 0.6667, 0.3333, 0.4427], ["N", 0.8333, 0.6667, 0.4427], ["N", 0.8333, 0.1667, 0.4427], ["Ga", 0.0, 0.5, 0.3986], ["Ga", 0.1667, 0.8333, 0.3986], ["Ga", 0.0, 0.0, 0.3986], ["Ga", 0.1667, 0.3333, 0.3986], ["Ga", 0.3333, 0.6667, 0.3986], ["Ga", 0.3333, 0.1667, 0.3986], ["Ga", 0.5, 0.5, 0.3986], ["Ga", 0.6667, 0.8333, 0.3986], ["Ga", 0.5, 0.0, 0.3986], ["Ga", 0.6667, 0.3333, 0.3986], ["Ga", 0.8333, 0.6667, 0.3986], ["Ga", 0.8333, 0.1667, 0.3986], ["N", 0.1667, 0.6667, 0.3841], ["N", 0.3333, 1.0, 0.3841], ["N", 0.1667, 0.1667, 0.3841], ["N", 0.3333, 0.5, 0.3841], ["N", 0.5, 0.8333, 0.3841], ["N", 0.5, 0.3333, 0.3841], ["N", 0.6667, 0.6667, 0.3841], ["N", 0.8333, 1.0, 0.3841], ["N", 0.6667, 0.1667, 0.3841], ["N", 0.8333, 0.5, 0.3841], ["N", 0.0, 0.8333, 0.3841], ["N", 1.0, 0.3333, 0.3841], ["H", 0.3333, 1.0, 0.3611], ["H", 0.1667, 0.1667, 0.3611], ["H", 0.3333, 0.5, 0.3611], ["H", 0.5, 0.8333, 0.3611], ["H", 0.6667, 0.6667, 0.3611], ["H", 0.6667, 0.1667, 0.3611], ["H", 0.8333, 0.5, 0.3611], ["H", 0.0, 0.8333, 0.3611], ["H", 1.0, 0.3333, 0.3611], ["Ga", 0.002, 0.5014, 0.9981], ["Ga", 0.1678, 0.8324, 0.0016], ["Ga", 0.0021, 0.9988, 0.0006], ["Ga", 0.1686, 0.3367, 0.0004], ["Ga", 0.3347, 0.6706, 0.9991], ["Ga", 0.334, 0.1674, 0.0076], ["Ga", 0.4987, 0.5011, 0.0008], ["Ga", 0.6651, 0.8307, 0.9992], ["Ga", 0.5061, 0.0037, 0.9982], ["Ga", 0.673, 0.3301, 0.9966], ["Ga", 0.8341, 0.6645, 0.0012], ["Ga", 0.838, 0.1679, 0.0008], ["N", 0.1684, 0.6666, 0.0148], ["N", 0.3364, 0.0008, 0.0145], ["N", 0.1682, 0.1686, 0.0158], ["N", 0.3348, 0.5036, 0.0143], ["N", 0.5014, 0.8357, 0.0145], ["N", 0.5043, 0.3346, 0.0135], ["N", 0.6674, 0.6663, 0.0145], ["N", 0.8337, 0.9977, 0.0142], ["N", 0.6706, 0.1674, 0.0144], ["N", 0.8328, 0.4973, 0.0145], ["N", 0.0011, 0.8322, 0.0148], ["N", 0.0019, 0.3353, 0.0147], ["Ga", 0.1666, 0.6654, 0.0584], ["Ga", 0.3343, 0.9984, 0.0592], ["Ga", 0.1653, 0.1672, 0.0596], ["Ga", 0.3333, 0.5011, 0.0584], ["Ga", 0.5001, 0.8336, 0.058], ["Ga", 0.5033, 0.3356, 0.0587], ["Ga", 0.6673, 0.6676, 0.0585], ["Ga", 0.8325, 0.9995, 0.0582], ["Ga", 0.6672, 0.1671, 0.0581], ["Ga", 0.8335, 0.499, 0.058], ["Ga", 0.9998, 0.8329, 0.0588], ["Ga", 0.9998, 0.3342, 0.0583], ["N", 0.0, 0.5, 0.073], ["N", 0.1667, 0.8333, 0.073], ["N", 0.0, 0.0, 0.073], ["N", 0.1667, 0.3333, 0.073], ["N", 0.3333, 0.6667, 0.073], ["N", 0.3333, 0.1667, 0.073], ["N", 0.5, 0.5, 0.073], ["N", 0.6667, 0.8333, 0.073], ["N", 0.5, 0.0, 0.073], ["N", 0.6667, 0.3333, 0.073], ["N", 0.8333, 0.6667, 0.073], ["N", 0.8333, 0.1667, 0.073], ["Ga", 0.0, 0.5, 0.1172], ["Ga", 0.1667, 0.8333, 0.1172], ["Ga", 0.0, 0.0, 0.1172], ["Ga", 0.1667, 0.3333, 0.1172], ["Ga", 0.3333, 0.6667, 0.1172], ["Ga", 0.3333, 0.1667, 0.1172], ["Ga", 0.5, 0.5, 0.1172], ["Ga", 0.6667, 0.8333, 0.1172], ["Ga", 0.5, 0.0, 0.1172], ["Ga", 0.6667, 0.3333, 0.1172], ["Ga", 0.8333, 0.6667, 0.1172], ["Ga", 0.8333, 0.1667, 0.1172], ["N", 0.1667, 0.6667, 0.1316], ["N", 0.3333, 1.0, 0.1316], ["N", 0.1667, 0.1667, 0.1316], ["N", 0.3333, 0.5, 0.1316], ["N", 0.5, 0.8333, 0.1316], ["N", 0.5, 0.3333, 0.1316], ["N", 0.6667, 0.6667, 0.1316], ["N", 0.8333, 1.0, 0.1316], ["N", 0.6667, 0.1667, 0.1316], ["N", 0.8333, 0.5, 0.1316], ["N", 0.0, 0.8333, 0.1316], ["N", 1.0, 0.3333, 0.1316], ["Ga", 0.1667, 0.6667, 0.1758], ["Ga", 0.3333, 1.0, 0.1758], ["Ga", 0.1667, 0.1667, 0.1758], ["Ga", 0.3333, 0.5, 0.1758], ["Ga", 0.5, 0.8333, 0.1758], ["Ga", 0.5, 0.3333, 0.1758], ["Ga", 0.6667, 0.6667, 0.1758], ["Ga", 0.8333, 1.0, 0.1758], ["Ga", 0.6667, 0.1667, 0.1758], ["Ga", 0.8333, 0.5, 0.1758], ["Ga", 0.0, 0.8333, 0.1758], ["Ga", 1.0, 0.3333, 0.1758], ["N", 0.0, 0.5, 0.1902], ["N", 0.1667, 0.8333, 0.1902], ["N", 0.0, 0.0, 0.1902], ["N", 0.1667, 0.3333, 0.1902], ["N", 0.3333, 0.6667, 0.1902], ["N", 0.3333, 0.1667, 0.1902], ["N", 0.5, 0.5, 0.1902], ["N", 0.6667, 0.8333, 0.1902], ["N", 0.5, 0.0, 0.1902], ["N", 0.6667, 0.3333, 0.1902], ["N", 0.8333, 0.6667, 0.1902], ["N", 0.8333, 0.1667, 0.1902], ["Ga", 0.0, 0.5, 0.2343], ["Ga", 0.1667, 0.8333, 0.2343], ["Ga", 0.0, 0.0, 0.2343], ["Ga", 0.1667, 0.3333, 0.2343], ["Ga", 0.3333, 0.6667, 0.2343], ["Ga", 0.3333, 0.1667, 0.2343], ["Ga", 0.5, 0.5, 0.2343], ["Ga", 0.6667, 0.8333, 0.2343], ["Ga", 0.5, 0.0, 0.2343], ["Ga", 0.6667, 0.3333, 0.2343], ["Ga", 0.8333, 0.6667, 0.2343], ["Ga", 0.8333, 0.1667, 0.2343], ["N", 0.1667, 0.6667, 0.2488], ["N", 0.3333, 1.0, 0.2488], ["N", 0.1667, 0.1667, 0.2488], ["N", 0.3333, 0.5, 0.2488], ["N", 0.5, 0.8333, 0.2488], ["N", 0.5, 0.3333, 0.2488], ["N", 0.6667, 0.6667, 0.2488], ["N", 0.8333, 1.0, 0.2488], ["N", 0.6667, 0.1667, 0.2488], ["N", 0.8333, 0.5, 0.2488], ["N", 0.0, 0.8333, 0.2488], ["N", 1.0, 0.3333, 0.2488], ["H", 0.3333, 1.0, 0.2718], ["H", 0.1667, 0.1667, 0.2718], ["H", 0.3333, 0.5, 0.2718], ["H", 0.5, 0.8333, 0.2718], ["H", 0.6667, 0.6667, 0.2718], ["H", 0.6667, 0.1667, 0.2718], ["H", 0.8333, 0.5, 0.2718], ["H", 0.0, 0.8333, 0.2718], ["H", 1.0, 0.3333, 0.2718], ["N", 0.1835, 0.5134, 0.7229], ["O", 0.026, 0.0183, 0.9604], ["Zr", 0.179, 0.1673, 0.6986], ["O", 0.817, 0.7047, 0.7968], ["Zr", 0.1885, 0.0167, 0.8948], ["O", 0.4686, 0.1356, 0.7306], ["O", 0.5028, 0.7598, 0.842], ["Al", 0.8382, 0.0596, 0.8075], ["O", 0.1048, 0.0031, 0.7292], ["O", 0.4928, 0.6378, 0.7274], ["Zr", 0.6594, 0.4988, 0.9363], ["O", 0.4237, 0.8501, 0.7193], ["N", 0.3294, 0.5456, 0.8948], ["O", 0.5205, 0.044, 0.6735], ["Zr", 0.172, 0.3717, 0.8737], ["O", 0.412, 0.8171, 0.7768], ["O", 0.1685, 0.315, 0.7799], ["O", 0.9808, 0.1815, 0.7262], ["O", 0.1643, 0.3251, 0.9598], ["Al", 0.8373, 0.1914, 0.7464], ["Zr", 0.4441, 0.4064, 0.8149], ["O", 0.5842, 0.5515, 0.844], ["N", 0.6956, 0.1552, 0.9036], ["N", 0.1401, 0.5363, 0.8513], ["Zr", 0.5739, 0.8381, 0.7494], ["O", 0.8605, 0.6943, 0.8596], ["Zr", 0.1489, 0.1193, 0.7685], ["O", 0.6473, 0.8221, 0.9577], ["O", 0.4904, 0.5066, 0.6723], ["Zr", 0.7988, 0.4699, 0.7042], ["O", 0.8366, 0.9995, 0.908], ["Zr", 0.6845, 0.6125, 0.752], ["N", 0.5231, 0.1002, 0.7977], ["N", 0.8249, 0.9194, 0.8474], ["Zr", 0.0637, 0.3906, 0.8053], ["N", 0.9955, 0.5106, 0.9561], ["Zr", 0.0339, 0.1678, 0.9359], ["O", 0.0006, 0.8583, 0.9091], ["O", 0.3419, 0.6599, 0.6729], ["Zr", 0.3455, 0.0712, 0.8195], ["O", 0.9848, 0.9838, 0.6767], ["O", 0.9953, 0.5222, 0.7887], ["N", 0.9838, 0.035, 0.7953], ["Zr", 0.3297, 0.7001, 0.8689], ["O", 0.5682, 0.3394, 0.9029], ["Al", 0.871, 0.5714, 0.8022], ["O", 0.8238, 0.4554, 0.8385], ["Zr", 0.0251, 0.3577, 0.6988], ["N", 0.6464, 0.6335, 0.9053], ["Zr", 0.0152, 0.6228, 0.8636], ["Zr", 0.3382, 0.8545, 0.9328], ["Zr", 0.1923, 0.7215, 0.7868], ["O", 0.5271, 0.2914, 0.8384], ["O", 0.1561, 0.7521, 0.7454], ["O", 0.5016, 0.5066, 0.9586], ["Zr", 0.0059, 0.6788, 0.9337], ["O", 0.1499, 0.3075, 0.6728], ["N", 0.1767, 0.0083, 0.8513], ["Al", 0.5545, 0.1821, 0.9233], ["O", 0.3505, 0.2102, 0.6734], ["O", 0.1769, 0.83, 0.9598], ["Zr", 0.7972, 0.9875, 0.696], ["O", 0.9851, 0.2898, 0.9026], ["O", 0.7086, 0.4341, 0.7853], ["N", 0.6465, 0.8234, 0.6745], ["N", 0.1814, 0.7483, 0.897], ["N", 0.5993, 0.4288, 0.7257], ["Zr", 0.9507, 0.8109, 0.7114], ["Zr", 0.658, 0.7361, 0.8184], ["O", 0.7092, 0.0936, 0.8358], ["Zr", 0.5216, 0.9255, 0.8136], ["O", 0.647, 0.3618, 0.6718], ["O", 0.8561, 0.169, 0.6724], ["N", 0.5202, 0.5733, 0.7845], ["O", 0.1838, 0.967, 0.7911], ["O", 0.4908, 0.8294, 0.9078], ["Al", 0.4945, 0.6605, 0.6873], ["O", 0.8516, 0.3366, 0.7248], ["Al", 0.5013, 0.3656, 0.6891], ["O", 0.8744, 0.6274, 0.7352], ["Al", 0.4573, 0.2701, 0.7464], ["N", 0.7828, 0.8148, 0.7295], ["O", 0.9757, 0.4874, 0.675], ["Zr", 0.9993, 0.8955, 0.8227], ["N", 0.3049, 0.2935, 0.7315], ["Zr", 0.8608, 0.3528, 0.9282], ["O", 0.8479, 0.1635, 0.9581], ["O", 0.3255, 0.8667, 0.831], ["Al", 0.5242, 0.0355, 0.7119], ["Zr", 0.2315, 0.7172, 0.7065], ["O", 0.8471, 0.6565, 0.6771], ["O", 0.3474, 0.6912, 0.9575], ["Zr", 0.6759, 0.465, 0.8672], ["Zr", 0.8182, 0.8124, 0.8883], ["O", 0.0387, 0.7182, 0.8202], ["O", 0.2762, 0.3621, 0.8383], ["N", 0.8589, 0.2255, 0.7873], ["N", 0.6724, 0.3222, 0.9537], ["Zr", 0.8291, 0.1213, 0.8723], ["O", 0.3757, 0.0537, 0.9125], ["N", 0.685, 0.0347, 0.7296], ["O", 0.1619, 0.1877, 0.9002], ["N", 0.5153, 0.0174, 0.9557], ["Zr", 0.7008, 0.2669, 0.8073], ["Zr", 0.4739, 0.6423, 0.9277], ["O", 0.2395, 0.5639, 0.7876], ["O", 0.153, 0.8097, 0.6785], ["O", 0.3748, 0.2338, 0.785], ["O", 0.8331, 0.655, 0.9591], ["Zr", 0.3053, 0.4807, 0.7517], ["Zr", 0.6705, 0.9961, 0.9348], ["N", 0.868, 0.5209, 0.9024], ["O", 0.9879, 0.2459, 0.8434], ["N", 0.6777, 0.8991, 0.7912]]}, "definitions": "The barrier for holes is the channel's valence edge less the insulator's, and that for electrons is the insulator's conduction edge less the channel's. By our own rule, the glass's valence edge passes over one filled level for every 20 anions, which in oxides usually puts it 0.2 to 0.7 eV under the highest, and with nitrogen can put it further. Its conduction edge passes over up to as many empty levels that are spread over fewer than ten atoms.", "run_times": ["r²SCAN and HSE06 on the channel's crystal (4 atoms): 11 s on 16 vCPUs (Intel Xeon).", "melt, quench and vibrations of the glass with PET-MAD, 6 runs (106 atoms): 1,608 to 2,401 s each on 4 vCPUs (AMD EPYC).", "r²SCAN relaxation of the glass in the DFT code, 6 runs (106 atoms): 167 to 1,464 s each on 16 vCPUs (Intel Xeon).", "levels of the glass in the DFT code, once with HSE06 and twice with dielectric-dependent PBE0, 6 runs (106 atoms): 333 to 1,215 s each on 16 vCPUs (Intel Xeon).", "melt and quench of the insulator on the channel with PET-MAD, 10 runs (282 atoms): 1,155 to 1,513 s each on 16 vCPUs (AMD EPYC).", "r²SCAN relaxation of the stack in the DFT code, 10 runs (372 atoms): 300 to 682 s each on 16 vCPUs (Intel Xeon)."]}